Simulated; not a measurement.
{"formula": "MgMo2O4", "space_group": "Fd-3m", "property": "lattice thermal conductivity", "of": {"temperature_K": 600}, "method": {"name": "the phonons' Boltzmann equation with three-phonon, four-phonon and isotope scattering but none by spins, and wave-like tunnelling between branches, on forces from r²SCAN+U", "program": "The DFT code, phono3py 4.13 and FourPhonon 1.3, with our own scripts for the force constants", "known_error": "In our test of r²SCAN near 300 K on 44 crystals that are bonded in three dimensions, it lay typically 13% above single crystals' measured values and 50% above polycrystals', and one in ten was off by a factor of 2. None of those was a metal or a magnet, or held hydrogen."}, "notes": ["The crystal is taken as perfectly ordered, and any mixing of its elements on one kind of site, as in a solid solution, would usually lower the conductivity, and greatly if their masses differ widely.", "The conductivity is a mean over directions, for the perfect lattice as it is at 0 K, whether or not that survives to this temperature.", "The force constants were fitted to the forces in 22 randomly displaced supercells, with Born charges found by perturbation theory with PBEsol+U, on the crystal as relaxed in that, with a U of 4.38 eV on Mo.", "The strongest bonds set the cubic forces' share, which says little of a loosely held atom.", "The carriers' medians are weighted by the heat that each mode carries, and that of the free path needn't be the product of the other two. These medians follow whichever modes still carry the heat, so more scattering can raise them.", "Branches are counted from the lowest at each wavevector.", "The phonons' mesh has 729 wavevectors, and a listed mode's share of the heat is that of all its equivalent wavevectors together. The modes nearest Γ also stand for the longer waves that the mesh misses, so their shares, and those of the lowest frequencies, depend on the mesh. The four-phonon rates are sampled at random, so the lifetime and share of a mode that is scattered mostly that way can be far off.", "Tunnelling between branches is in the conductivity, and is left out of the shares of the heat and of the medians.", "The grains' walls are taken to scatter every phonon.", "The heat capacity and the diffusivity too are the vibrations' alone.", "Wavevectors q are in the reciprocal axes of the conventional cell.", "The remaining notes are on the crystal's structure and ground state.", "The gap in r²SCAN+U may be too narrow, but a U on Mo or W can also open a gap in a crystal that is really a metal.", "r²SCAN+U can choose the wrong magnetic order, or give one to a crystal that really has none."], "caution": "The crystal's structure or ground state is in some doubt; see the notes after the results.", "values": {"conductivity_W_per_m_K": 12, "isotopically_pure_conductivity_W_per_m_K": 13, "conductivity_in_100_nm_grains_W_per_m_K": 7.3, "frequency_below_which_heat_is_carried_in_100_nm_grains_cm-1": {"50%": 88, "90%": 198}, "percent_of_heat_by_the_lowest_three_branches_in_100_nm_grains": 73, "lattice_thermal_diffusivity_mm2_per_s": 3.9, "isochoric_heat_capacity_MJ_per_m3_K": 3.17, "heat_carriers": {"median_free_path_nm": 63, "median_speed_km_per_s": 3.1, "median_lifetime_ps": 17, "percent_of_heat_capacity_that_carries_half_the_heat": 0.91}, "frequency_below_which_heat_is_carried_cm-1": {"50%": 71, "90%": 159}, "percent_of_heat_by_frequency_cm-1": {"0 to 25": 13, "25 to 50": 19, "50 to 75": 24, "75 to 100": 18, "100 to 125": 8, "125 to 150": 7, "150 to 175": 3, "175 to 200": 3, "200 to 225": 1, "over 225": 4}, "percent_of_heat_by_branch": {"1": 28, "2": 29, "3": 26, "4": 2, "5": 3, "6": 3, "7 to 42": 9}, "modes_that_carry_the_most_heat": [{"branch": 3, "at": "q = (1/9, 1/9, 1/9)", "equivalent_wavevectors": 8, "frequency_cm-1": 45, "speed_km_per_s": 6.1, "lifetime_ps": 36, "percent_of_heat": 5.6}, {"branch": 1, "at": "q = (1/9, 1/9, 1/9)", "equivalent_wavevectors": 8, "frequency_cm-1": 23, "speed_km_per_s": 3.1, "lifetime_ps": 120, "percent_of_heat": 4.5}, {"branch": 2, "at": "q = (1/9, 1/9, 1/9)", "equivalent_wavevectors": 8, "frequency_cm-1": 23, "speed_km_per_s": 3.1, "lifetime_ps": 120, "percent_of_heat": 4.5}, {"branch": 3, "at": "q = (1/3, 1/9, 1/9)", "equivalent_wavevectors": 24, "frequency_cm-1": 87, "speed_km_per_s": 5.8, "lifetime_ps": 15, "percent_of_heat": 4.4}, {"branch": 3, "at": "q = (2/9, 2/9, 0)", "equivalent_wavevectors": 12, "frequency_cm-1": 74, "speed_km_per_s": 5.9, "lifetime_ps": 22, "percent_of_heat": 3.7}, {"branch": 3, "at": "q = (2/9, 0, 0)", "equivalent_wavevectors": 6, "frequency_cm-1": 55, "speed_km_per_s": 6.3, "lifetime_ps": 30, "percent_of_heat": 3.5}, {"branch": 2, "at": "q = (1/3, 1/9, 1/9)", "equivalent_wavevectors": 24, "frequency_cm-1": 43, "speed_km_per_s": 3.3, "lifetime_ps": 35, "percent_of_heat": 3.2}, {"branch": 2, "at": "q = (2/9, 2/9, 0)", "equivalent_wavevectors": 12, "frequency_cm-1": 39, "speed_km_per_s": 3.2, "lifetime_ps": 62, "percent_of_heat": 3.1}], "heat_capacity_weighted_anharmonic_linewidth_percent_of_frequency": 1.2, "cubic_forces_at_classical_thermal_displacements_percent_of_harmonic": 24, "four_phonon_percent_of_heat_carrying_phonons_scattering": 31, "tunnelling_percent_of_conductivity": 4}, "structure": {"origin_choice": 2, "cell": {"a": 8.783}, "sites": [["Mg", "8a", 0.125, 0.125, 0.125], ["Mo", "16d", 0.5, 0.5, 0.5], ["O", "32e", 0.2558, 0.2558, 0.2558]], "relaxed_in": "r²SCAN+U (U = 2.7 eV on Mo)", "starting_structure": "a calculated one from the Materials Project"}, "ground_state": {"method": "r²SCAN+U", "program": "dft", "energy_above_hull_meV_per_atom": 0, "magnetic_order": "antiferromagnetic"}, "notes_on_the_results": {"notes": ["The forces are those of the antiferromagnetic state that was calculated, at 0 K. Its spins then have less symmetry than the crystal, so the fit averages the force constants over their domains, and misses the harmonic forces by 12.7%. Heat that the spins carry is left out, and so is their scattering of phonons. That scattering would lower the lattice's part, above all where the spins are disordered. In our test at 300 K, MnF₂, MnO and MnTe, and NiO and Fe₂O₃ with a U, came out at 0.7 to 1.4 times their measured conductivities, but Cr₂O₃ at 3.4 times.", "The conductivity would be 48% higher without four-phonon scattering, and 1% higher in the relaxation-time approximation.", "Our own correction for the longest sound waves, which phono3py's mesh samples poorly, gives 12% of the conductivity.", "Tunnelling isn't calculated again for the mean values without four-phonon scattering, with one isotope of each element and in grains, but is held at 0.54 W/(m K).", "By the fitted force constants, the lowest optical mode at Γ is 146 cm⁻¹, with 87% of its kinetic energy on Mo and 13% on O; and the lowest mode of the waves that double the cell, at L, is 86 cm⁻¹, moving the atoms mostly across the wavevector, with 75% of its kinetic energy on Mo and 23% on O.", "A separate calculation of its harmonic spectrum, by frozen waves, found no imaginary mode at its own wavevectors.", "The remaining notes are on the crystal's structure and ground state.", "In its magnetic order, a distortion strains the crystal by up to 1.0% and shifts atoms by up to 0.04 Å, which is averaged out in the structure that is given.", "A U works against bonds between atoms of Mo or W, and favours moments in their place: in our tests with r²SCAN, it removed the pairs of MoO₂'s measured structure, and took the real La₂Mo₂O₇ from 9 to 67 meV per atom above the hull. Here such atoms have moments and lie near enough to bond, so those moments, the structure and any gap may be false, and the crystal may seem more stable than it is."]}, "run_times": {"this_property": ["Drawing of randomly displaced supercells: 2 s on 4 vCPUs (AMD EPYC).", "r²SCAN+U single point, 26 runs (spin-polarised): from 18 s (112 atoms, 2 k-points) to 2.0 min (140 atoms, 4 k-points) on 16 vCPUs (AMD EPYC), summing to 18 min.", "PBEsol+U single point, 2 runs (28 atoms, spin-polarised): 30 s (36 k-points) and 83 s (108 k-points) on 4 vCPUs.", "PBEsol+U relaxation (28 atoms, 36 k-points, spin-polarised, 6 steps): 20 s on 4 vCPUs (AMD EPYC 9R45).", "PBEsol+U single point with band energies (28 atoms, 108 k-points, bands at 42 k-points, spin-polarised): 19 s on 16 vCPUs (AMD EPYC).", "PBEsol+U single point with band energies (28 atoms, 108 k-points, bands at 12 k-points, spin-polarised): 52 s on 4 vCPUs (Intel Xeon 6975P-C).", "PBEsol+U DFPT permittivity and Born charges with their ground state (28 atoms, 75 k-points, 144-point k-mesh for the field's response in a reduced basis, spin-polarised): 4.0 min on 16 vCPUs (AMD EPYC).", "phono3py and FourPhonon, phonon Boltzmann transport with three-phonon scattering and randomly sampled four-phonon processes, after a fit of force constants to given forces (14 atoms, 729 three-phonon q-points): 75 s on 16 vCPUs (Intel Xeon).", "Together these used 6.6 vCPU-hours."]}}